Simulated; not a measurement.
{"layers_of": "CH3O", "formula": "CH3O", "series": "Only the coverage changes.", "face": "MnP-type RhSi(011)", "about": "Part of a network of reactions for the thermal atomic layer deposition of RhSi on itself. The slab was cut from the crystal at rev-vdW-DF2's lattice (a = 5.570, b = 3.107, c = 6.393 Å), and is 7.0 Å thick, with its lowest 50% of atoms held and Si outermost. In rev-vdW-DF2 it had the lowest surface energy of 38 endings of 9 low-index faces that aren't polar, each in its smallest cell, at chemical potentials midway between those of the film's equilibria with its two neighbouring solids. In rev-vdW-DF2's tests of this slab with Cl, CO and an adatom, a finer k-mesh than the energies' moved an energy of adsorption by up to 0.02 eV (1.2%), and more held layers by 0.05 eV (3.8%), where the percentages are of those energies' mean size. The film is taken to be this form of the crystal, though it may grow in another, or be amorphous.", "method": "Plane-wave PAW DFT in our DFT code. rev-vdW-DF2 made the structures and vibrations, from starts that learned potentials proposed, and r²SCAN+rVV10, optB88-vdW and RPBE are single points on those structures. optB88-vdW is close kin to rev-vdW-DF2, so their agreement shows little. RPBE has no dispersion, so it binds large fragments too weakly, to the slab and to each other. A star marks what is adsorbed. Energies are electronic, with no zero-point energy unless they say so. PET-MAD ran with D3 dispersion. The slab is Rh48Si48, with its lowest 48 atoms held, in a cell of 1.58 nm² by 25 Å, with a dipole correction. Its k-mesh is 2×2 shifted for structures and 2×2 shifted for energies, which are extrapolated from a Gaussian smearing of 0.2 eV. Each energy had a search for lower electronic states. rev-vdW-DF2's also tested for a magnet, and the other methods have spin only where it found one. Each layer is the lowest that was found with every copy whole and touching the slab, and with no atom of the slab over about 1.8 Å from its site. It has to repeat with the cell, so an order that doesn't fit is missed. Copies may not come within bonding distance, of about 1.25 single bonds, except by metal, Si or B atoms, or as bare P. Nothing here tests a layer against breaking up, or against a compound of the film.", "known_errors": ["Against 9 binding energies of H, O and small molecules on Ru, Rh and Ir, derived from measurements, the mean absolute error was 0.33 eV (29% of the mean size) in rev-vdW-DF2, 0.49 (43%) in r²SCAN+rVV10, 0.33 (29%) in optB88-vdW and 0.29 (25%) in RPBE. In rev-vdW-DF2, all of them were too strong. RPBE's error is mostly that of NH₃ and two alkanes, which it binds too weakly or not at all. In rev-vdW-DF2, 7 differences between them of over 0.2 eV (0.61 on average) were 25% off, and 100% had the right sign. So rev-vdW-DF2 missed our pass mark (0.2 eV and 25%, with differences under 50% off and 85% right in sign). Trends between faces are barely tested. No measured case had a halogen, a precursor or a large ligand, or was on Mo or a compound.", "Against the 7 densest layers seen in vacuum on Ru and Rh, the mean absolute error was 0.10 of a layer (17% of the mean size) in rev-vdW-DF2, 0.14 (23%) in r²SCAN+rVV10, 0.10 (17%) in optB88-vdW and 0.08 (14%) in RPBE. Ours end where one more molecule binds by under 30 kT, partly at assumed temperatures, and Cl's and Br's were 56% and 31% too dense in rev-vdW-DF2, though slow sticking may limit the measured ones. Against 2 measured falls of binding with coverage on Ru, the mean absolute error was 0.18 eV (41% of the mean size) in rev-vdW-DF2, 0.15 (34%) in r²SCAN+rVV10, 0.18 (40%) in optB88-vdW and 0.07 (16%) in RPBE. So rev-vdW-DF2 met our pass mark (20% in the layers, and 0.2 eV and 50% in the falls). No measured case was of a large ligand, or on Mo or a compound.", "For 42 random fragments and faces, a search twice as long from another seed differed by 0.010 eV a copy on average over 216 counts (4% of their mean change with coverage), and 0.24 at worst, where no atom of the slab had moved by over 0.8 Å. Where one had, it was 0.037 eV a copy on average over 69 counts (11% of their mean change with coverage), and 0.23 at worst.", "In 54 random cases with no spin in the narrower cells, VASP's r²SCAN+rVV10 gave the changes in a copy's mean energy with coverage within 0.011 eV of this program's on average (2.4% of their mean size), and 0.05 eV at worst."], "search": "At each count the learned potential PET-MAD began 48 to 112 relaxations, of ordered and random arrangements and of changes to the lowest. Another learned potential also ranked the lowest, with short anneals. DFT relaxed up to 5 of each count, and a lower one may exist.", "reaction": "CH4(g) + H2O(g) → CH3O* + 1.5 H2(g)", "how_to_read": "A further copy's energy is the mean for those added since the row before. Structures have z from the clean slab's highest atom, and leave out H. Distances between copies leave out H. Only the last listed copy vibrates, with everything else still, and it needn't be a typical one.", "clean_face_in_rev-vdW-DF2": {"sides_Å": [[13.22, 0.0], [-5.57, 11.98]], "repeats_of_its_smallest_cell": 4, "work_function_eV": 4.84, "highest_atoms_Å": "Si 11.71 0.80 -1.38; Si 7.02 3.80 -1.38; Si -2.37 9.79 -1.38; Si 2.32 6.80 -1.38; Si 4.75 9.46 -1.38; Si 5.62 0.48 -1.38; Si 9.45 6.47 -1.38; Si 0.93 3.47 -1.38; Rh 2.45 9.17 -0.78; Rh 3.32 0.18 -0.78; Rh 7.15 6.17 -0.78; Rh -1.38 3.18 -0.78; Rh 7.72 1.59 -0.78; Rh 3.02 4.59 -0.78; Rh 6.85 10.58 -0.78; Rh -1.67 7.58 -0.78; Rh 4.15 11.64 -0.54; Rh 5.02 2.65 -0.54; Rh 8.85 8.64 -0.54; Rh 0.33 5.65 -0.54; Rh 4.55 7.17 -0.54; Rh -0.15 10.17 -0.54; Rh 9.24 4.18 -0.54; Rh 0.72 1.18 -0.54; Si 9.94 1.96 0.00; Si 5.25 4.96 0.00; Si -4.14 10.95 0.00; Si 0.55 7.96 0.00; Si 1.85 11.34 0.00; Si 2.72 2.35 0.00; Si 6.54 8.35 0.00; Si -1.97 5.35 0.00"}, "layers": [{"copies": 1, "per_nm²": 0.6, "each_further_copy_eV": {"rev-vdW-DF2": -0.18, "r²SCAN+rVV10": -0.2, "optB88-vdW": -0.3, "RPBE": 0.38, "range": "0.68 eV, 257% of their mean size (0.12 eV without RPBE)", "signs": "differ, but only by RPBE's"}, "in_rev-vdW-DF2": {"copies_by_their_bonds": {"O to 1 Si": 1}, "bonds_to_the_slab_Å": {"O–Si": "1.66"}, "mean_bader_charge_e": -0.8, "work_function_eV": 4.78, "largest_move_of_a_slab_atom_Å": 0.25, "the_last_copy's_wavenumbers_cm-1": "47 81 100 146 245 548 1041 1132 1150 1421 1433 1438 2905 2963 3018", "structure_Å": "C 11.18 2.22 2.69; O 10.10 1.77 1.88"}}, {"copies": 4, "per_nm²": 2.5, "each_further_copy_eV": {"rev-vdW-DF2": -0.17, "r²SCAN+rVV10": -0.17, "optB88-vdW": -0.32, "RPBE": 0.43, "range": "0.75 eV, 275% of their mean size (0.15 eV without RPBE)", "signs": "differ, but only by RPBE's"}, "mean_of_all_copies_eV": {"rev-vdW-DF2": -0.17, "r²SCAN+rVV10": -0.18, "optB88-vdW": -0.31, "RPBE": 0.42}, "in_rev-vdW-DF2": {"copies_by_their_bonds": {"O to 1 Si": 4}, "bonds_to_the_slab_Å": {"O–Si": "1.65 to 1.66"}, "to_the_nearest_other_copy_Å": "3.49 to 3.52", "mean_bader_charge_e": -0.8, "work_function_eV": 4.64, "largest_move_of_a_slab_atom_Å": 0.25, "the_last_copy's_wavenumbers_cm-1": "60 74 102 147 239 552 1026 1134 1151 1421 1435 1446 2911 2983 3018", "structure_Å": "C 10.80 6.61 2.61; O 11.03 5.42 1.87; C 2.16 3.61 2.60; O 2.44 2.42 1.87; C -2.89 11.02 2.68; O -4.03 10.71 1.87; C 11.28 1.99 2.64; O 10.10 1.72 1.87"}}, {"copies": 8, "per_nm²": 5.1, "each_further_copy_eV": {"rev-vdW-DF2": -0.17, "r²SCAN+rVV10": -0.15, "optB88-vdW": -0.34, "RPBE": 0.48, "range": "0.82 eV, 288% of their mean size (0.19 eV without RPBE)", "signs": "differ, but only by RPBE's"}, "mean_of_all_copies_eV": {"rev-vdW-DF2": -0.17, "r²SCAN+rVV10": -0.16, "optB88-vdW": -0.33, "RPBE": 0.45}, "in_rev-vdW-DF2": {"copies_by_their_bonds": {"O to 1 Si": 8}, "bonds_to_the_slab_Å": {"O–Si": "1.66"}, "to_the_nearest_other_copy_Å": "3.50", "mean_bader_charge_e": -0.79, "work_function_eV": 4.49, "largest_move_of_a_slab_atom_Å": 0.24, "the_last_copy's_wavenumbers_cm-1": "68 90 105 148 242 545 1023 1133 1151 1420 1434 1445 2905 2978 3010", "structure_Å": "C 1.90 7.97 2.62; O 0.69 7.75 1.87; C 11.29 1.98 2.62; O 10.08 1.76 1.87; C 6.00 9.57 2.62; O 6.30 8.39 1.87; C -2.80 10.97 2.62; O -4.00 10.75 1.87; C 2.18 3.58 2.62; O 2.48 2.40 1.87; C -2.52 6.58 2.62; O -2.21 5.39 1.87; C 6.59 4.97 2.62; O 5.39 4.76 1.87; C 6.87 0.58 2.62; O 7.18 -0.60 1.87"}}, {"copies": 10, "per_nm²": 6.3, "mean_of_all_copies_eV": {"rev-vdW-DF2": 0.01, "r²SCAN+rVV10": 0.01, "optB88-vdW": -0.15, "RPBE": 0.72}, "in_rev-vdW-DF2": {"copies_by_their_bonds": {"O to 1 Si": 8, "O to 1 Rh and 1 Si": 2}, "bonds_to_the_slab_Å": {"O–Rh": "2.25 to 2.32", "O–Si": "1.64 to 1.73"}, "to_the_nearest_other_copy_Å": "2.58 to 3.42", "mean_bader_charge_e": -0.79, "work_function_eV": 4.08, "largest_move_of_a_slab_atom_Å": 1.41, "the_last_copy_is_bonded": "O to 1 Rh and 1 Si", "the_last_copy's_wavenumbers_cm-1": "95 144 191 229 339 540 988 1128 1158 1411 1423 1436 2908 3003 3048", "structure_Å": "C 6.17 9.49 2.68; O 6.32 8.32 1.86; C 7.06 0.48 2.71; O 7.26 -0.68 1.90; C 0.65 5.19 3.12; O 0.60 6.53 2.66; C 11.37 1.89 2.53; O 10.11 1.80 1.87; C -1.30 8.77 2.22; O -0.66 8.25 1.02; C 6.39 4.94 2.70; O 5.24 4.84 1.87; C -3.40 11.45 2.85; O -4.10 10.68 1.88; C 9.88 5.42 2.60; O 11.08 5.52 1.84; C 3.26 2.70 2.95; O 2.36 2.43 1.88; C 2.95 8.19 2.18; O 1.91 8.19 1.16"}}, {"copies": 12, "per_nm²": 7.6, "mean_of_all_copies_eV": {"rev-vdW-DF2": 0.17, "r²SCAN+rVV10": 0.15, "optB88-vdW": 0.0, "RPBE": 0.95}, "in_rev-vdW-DF2": {"copies_by_their_bonds": {"O to 1 Si": 8, "O to 1 Rh and 1 Si": 3, "O to 2 Rh and 1 Si": 1}, "bonds_to_the_slab_Å": {"O–Rh": "2.19 to 2.37", "O–Si": "1.66 to 1.75"}, "to_the_nearest_other_copy_Å": "2.52 to 3.16", "mean_bader_charge_e": -0.79, "work_function_eV": 3.7, "largest_move_of_a_slab_atom_Å": 1.45, "the_last_copy_is_bonded": "O to 1 Rh and 1 Si", "the_last_copy's_wavenumbers_cm-1": "157 208 247 267 340 516 995 1129 1149 1402 1415 1427 2832 2973 3029", "structure_Å": "C -4.57 10.24 2.91; O -4.01 11.01 1.86; C 1.39 10.80 2.99; O 1.88 11.57 1.91; C -0.14 5.86 3.67; O 0.53 6.76 2.79; C 0.34 2.05 2.35; O 1.21 2.09 1.21; C 10.23 0.82 2.75; O 10.19 1.93 1.86; C 9.67 5.23 2.52; O 10.88 5.55 1.83; C 2.92 4.52 3.29; O 3.09 3.28 2.62; C -1.58 8.71 2.17; O -0.74 8.34 1.05; C 6.29 3.87 2.60; O 5.62 4.89 1.86; C 4.17 0.73 2.10; O 3.70 1.45 0.94; C 6.36 7.68 2.95; O 6.30 8.56 1.83; C 2.99 8.00 2.04; O 1.86 8.17 1.18"}}, {"copies": 14, "per_nm²": 8.8, "mean_of_all_copies_eV": {"rev-vdW-DF2": 0.32, "r²SCAN+rVV10": 0.31, "optB88-vdW": 0.14, "RPBE": 1.16}, "in_rev-vdW-DF2": {"copies_by_their_bonds": {"O to 1 Si": 8, "O to 1 Rh and 1 Si": 6}, "bonds_to_the_slab_Å": {"O–Rh": "2.27 to 2.36", "O–Si": "1.66 to 1.75"}, "to_the_nearest_other_copy_Å": "2.56 to 3.15", "mean_bader_charge_e": -0.79, "work_function_eV": 3.51, "largest_move_of_a_slab_atom_Å": 1.43, "the_last_copy_is_bonded": "O to 1 Si", "the_last_copy's_wavenumbers_cm-1": "105 143 156 175 242 502 1043 1130 1150 1420 1429 1442 2909 2966 3001", "structure_Å": "C 6.54 5.01 2.59; O 5.34 4.82 1.84; C 3.57 10.38 2.26; O 2.78 10.80 1.14; C 2.71 7.15 1.92; O 1.95 8.16 1.24; C -3.46 7.60 2.03; O -2.69 6.77 1.16; C -2.86 11.00 2.60; O -4.05 10.81 1.84; C 10.37 5.29 3.94; O 9.95 4.72 2.71; C 12.11 1.16 1.92; O 11.34 2.17 1.24; C 2.87 3.17 2.87; O 2.45 2.26 1.86; C 0.01 8.00 3.53; O -0.43 7.74 2.21; C 0.98 11.28 3.94; O 0.56 10.71 2.71; C 9.40 2.01 3.53; O 8.96 1.75 2.21; C -0.25 4.39 2.25; O -1.05 4.81 1.14; C 5.93 1.61 2.03; O 6.70 0.78 1.16; C 6.69 9.16 2.87; O 6.27 8.25 1.86"}}, {"copies": 16, "per_nm²": 10.1, "mean_of_all_copies_eV": {"rev-vdW-DF2": 0.49, "r²SCAN+rVV10": 0.47, "optB88-vdW": 0.31, "RPBE": 1.36}, "in_rev-vdW-DF2": {"copies_by_their_bonds": {"O to 1 Si": 10, "O to 1 Rh and 1 Si": 6}, "bonds_to_the_slab_Å": {"O–Rh": "2.18 to 2.28", "O–Si": "1.67 to 1.75"}, "to_the_nearest_other_copy_Å": "2.51 to 3.06", "mean_bader_charge_e": -0.79, "work_function_eV": 3.32, "largest_move_of_a_slab_atom_Å": 1.57, "the_last_copy_is_bonded": "O to 1 Si", "the_last_copy's_wavenumbers_cm-1": "142 210 231 234 321 545 998 1148 1156 1421 1434 1440 2942 3019 3063", "structure_Å": "C 7.01 5.18 3.93; O 7.17 5.23 2.52; C 8.57 1.67 3.82; O 8.68 2.23 2.53; C 0.87 10.82 2.81; O 1.71 11.45 1.87; C 1.93 1.81 2.93; O 2.61 2.44 1.86; C -2.27 11.09 1.97; O -3.30 11.37 1.00; C 10.29 4.88 2.88; O 11.20 5.36 1.90; C 5.90 8.12 3.12; O 6.33 8.63 1.87; C 4.70 11.33 2.66; O 4.37 12.06 1.49; C 0.70 5.06 3.23; O 1.03 6.31 2.67; C 11.81 2.11 2.03; O 10.82 2.43 1.03; C 2.81 8.38 2.10; O 1.76 8.22 1.13; C -0.96 8.10 3.32; O -0.76 8.04 1.90; C 7.91 10.89 3.84; O 7.74 11.14 2.46; C 9.14 7.92 2.42; O 9.18 9.02 1.51; C 5.73 2.47 2.33; O 5.73 3.38 1.22; C 3.79 5.19 2.50; O 4.71 5.76 1.56"}}, {"copies": 17, "per_nm²": 10.7, "mean_of_all_copies_eV": {"rev-vdW-DF2": 0.57, "r²SCAN+rVV10": 0.55, "optB88-vdW": 0.4, "RPBE": 1.5}, "in_rev-vdW-DF2": {"copies_by_their_bonds": {"O to 1 Si": 9, "O to 1 Rh and 1 Si": 8}, "bonds_to_the_slab_Å": {"O–Rh": "2.20 to 2.34", "O–Si": "1.67 to 1.77"}, "to_the_nearest_other_copy_Å": "2.49 to 3.04", "mean_bader_charge_e": -0.79, "work_function_eV": 3.12, "largest_move_of_a_slab_atom_Å": 1.53, "the_last_copy_is_bonded": "O to 1 Rh and 1 Si", "the_last_copy's_wavenumbers_cm-1": "175 236 272 311 360 530 988 1126 1145 1396 1428 1452 2984 3081 3109", "structure_Å": "C 5.36 3.19 3.75; O 5.19 3.17 2.35; C 5.96 8.00 3.04; O 6.47 8.51 1.83; C 8.06 2.20 2.22; O 8.79 2.22 0.98; C 3.07 5.17 3.47; O 4.02 5.42 2.45; C -3.48 7.67 1.81; O -2.48 6.85 1.23; C 10.49 5.44 3.94; O 9.95 4.89 2.75; C 3.18 8.16 1.93; O 1.97 8.41 1.22; C 10.61 1.97 3.91; O 10.96 2.33 2.60; C -4.52 10.38 3.00; O -4.02 10.97 1.82; C 4.11 0.61 2.06; O 3.71 1.21 0.80; C -0.21 4.18 2.17; O -1.02 4.84 1.19; C 0.59 7.40 4.04; O 0.41 6.87 2.74; C 2.18 11.01 3.03; O 1.58 11.37 1.81; C 5.71 11.45 2.08; O 4.74 12.19 1.33; C 1.35 1.80 3.19; O 2.08 2.57 2.25; C -0.98 9.41 2.36; O -0.52 8.78 1.16; C 7.09 5.34 2.07; O 6.09 5.35 1.05"}}, {"copies": 18, "per_nm²": 11.4, "mean_of_all_copies_eV": {"rev-vdW-DF2": 0.64, "r²SCAN+rVV10": 0.63, "optB88-vdW": 0.46, "RPBE": 1.57}, "in_rev-vdW-DF2": {"copies_by_their_bonds": {"O to 1 Si": 13, "O to 1 Rh and 1 Si": 5}, "bonds_to_the_slab_Å": {"O–Rh": "2.16 to 2.21", "O–Si": "1.67 to 1.75"}, "to_the_nearest_other_copy_Å": "2.50 to 3.05", "mean_bader_charge_e": -0.79, "work_function_eV": 3.19, "largest_move_of_a_slab_atom_Å": 1.66, "the_last_copy_is_bonded": "O to 1 Si", "the_last_copy's_wavenumbers_cm-1": "172 195 201 218 310 515 1091 1134 1151 1417 1440 1448 2882 2917 3020", "structure_Å": "C -2.01 11.01 3.96; O -2.13 11.10 2.56; C 8.85 2.44 3.03; O 9.57 2.91 1.89; C 5.93 3.13 4.02; O 5.96 3.28 2.63; C -0.26 8.78 2.77; O -0.49 7.90 1.66; C 2.86 1.94 3.22; O 3.04 2.46 1.93; C 5.18 11.34 1.95; O 4.58 12.41 1.20; C 7.54 5.42 2.06; O 6.46 5.31 1.12; C 3.98 5.32 3.46; O 4.03 5.02 2.07; C 3.26 7.97 1.81; O 2.07 8.01 1.01; C -3.56 8.58 2.24; O -3.72 9.50 1.16; C 11.80 2.09 3.94; O 11.81 1.69 2.59; C -5.15 11.27 3.07; O -4.57 11.86 1.89; C 0.87 6.26 4.02; O 1.36 6.31 2.70; C 0.59 3.67 2.30; O -0.64 4.38 2.31; C 6.07 8.07 2.98; O 6.60 8.60 1.79; C -2.79 5.72 3.05; O -2.66 5.68 1.63; C 5.91 0.61 1.86; O 7.16 0.65 1.12; C 2.36 10.89 3.35; O 2.21 10.37 2.06"}}, {"copies": 19, "per_nm²": 12.0, "mean_of_all_copies_eV": {"rev-vdW-DF2": 0.88, "r²SCAN+rVV10": 0.86, "optB88-vdW": 0.71, "RPBE": 1.85}, "in_rev-vdW-DF2": {"copies_by_their_bonds": {"O to 1 Si": 10, "O to 1 Rh and 1 Si": 8, "O to 2 Rh and 1 Si": 1}, "bonds_to_the_slab_Å": {"O–Rh": "2.09 to 2.38", "O–Si": "1.67 to 1.80"}, "to_the_nearest_other_copy_Å": "2.37 to 2.89", "mean_bader_charge_e": -0.79, "work_function_eV": 2.97, "largest_move_of_a_slab_atom_Å": 1.78, "the_last_copy_is_bonded": "O to 1 Rh and 1 Si", "the_last_copy's_wavenumbers_cm-1": "253 289 304 391 434 565 1028 1120 1170 1397 1448 1478 2964 3053 3171", "structure_Å": "C 7.83 7.00 3.85; O 8.16 7.45 2.56; C -2.23 6.29 3.18; O -2.94 5.79 2.07; C 7.14 4.81 1.91; O 6.05 5.49 1.29; C -4.03 10.34 3.13; O -4.44 10.93 1.91; C 6.25 9.54 3.23; O 6.40 9.19 1.85; C -1.68 8.98 1.85; O -0.80 8.41 0.87; C 9.25 3.36 3.47; O 9.37 2.97 2.11; C 4.29 7.10 2.67; O 3.80 6.38 1.53; C -1.58 0.52 1.78; O -2.78 0.77 1.05; C 3.59 10.06 1.90; O 2.81 10.46 0.78; C 3.46 4.48 4.20; O 4.22 4.35 3.04; C -1.01 3.59 2.03; O -1.26 4.24 0.78; C 1.26 5.63 2.44; O 0.59 6.34 1.40; C 3.51 0.56 2.21; O 3.52 1.15 0.90; C 0.88 8.16 3.94; O 1.23 8.54 2.63; C 9.07 0.44 4.02; O 8.44 0.66 2.78; C 6.21 -0.64 3.44; O 6.13 -0.74 2.04; C 1.26 2.00 3.32; O 1.85 2.65 2.21; C 5.83 2.32 2.30; O 5.25 3.13 1.30"}}], "denser_layers": "The search stopped once further copies bound over 3.5 eV more weakly than a lone one on PET-MAD. ", "whether_the_methods_agree_on_further_copies": {"margin_eV": 0.05, "on_each_member's_sign": {"agree": 0, "disagree": 3}, "on_each_pair's_order": {"agree": 0, "disagree": 0, "too_close_to_tell": 3}}, "doubts": ["Some of these results are doubtful; see the notes after them."], "notes_on_the_results": {"doubts": ["With 10, 12, 14, 16, 17, 18, 19 in the cell, atoms of the slab move by up to 1.8 Å, which the listed structures don't show. So those energies include a lifting of atoms or a rebuilding of the face, which wasn't searched for itself. They can lie several eV a cell above the lowest, so no further copy's energy is listed between such a row and the next."]}, "run_times": ["a search for a fragment's layers with the learned potential PET-MAD (196 atoms): 8,907 s on 16 vCPUs (AMD EPYC).", "anneals by molecular dynamics, and relaxations with a learned potential, and not DFT, 10 runs (101 to 191 atoms): 27 to 104 s each on one shared H100.", "relaxations with a learned potential, and not DFT, 10 runs (101 to 191 atoms): 1 to 3 s each on one shared H100.", "rev-vdW-DF2 relaxation of a slab in our DFT code, 43 runs (96 to 191 atoms): 34 to 763 s each on 16 vCPUs (AMD EPYC).", "rev-vdW-DF2 single point on a slab in our DFT code, with a search for lower electronic states, 12 runs (96 to 191 atoms): 30 to 548 s each on 16 vCPUs (AMD EPYC).", "r²SCAN+rVV10 single point on a slab in our DFT code, with a search for lower electronic states, 11 runs (96 to 191 atoms): 138 to 297 s each on 16 vCPUs (AMD EPYC).", "optB88-vdW single point on a slab in our DFT code, with a search for lower electronic states, 11 runs (96 to 191 atoms): 26 to 83 s each on 16 vCPUs (AMD EPYC).", "RPBE single point on a slab in our DFT code, with a search for lower electronic states, 11 runs (96 to 191 atoms): 19 to 53 s each on 16 vCPUs (AMD EPYC).", "rev-vdW-DF2 force constants of an adsorbate by finite differences in our DFT code, 10 runs (101 to 191 atoms): 784 to 1,239 s each on 16 vCPUs (AMD EPYC)."]}